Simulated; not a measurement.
{"material": "amorphous Ge₂₀Si₁₃Te₆₇", "family": "selector and phase-change alloys", "design": {"base": "Te", "second": "Si", "second_percent": 13, "third": "Ge", "third_percent": 20, "fourth": null, "fourth_percent": 0}, "nominal_atomic_percent": {"Ge": 20.0, "Si": 13.0, "Te": 67.0}, "method": "One cell of this glass, which learned potentials quenched from the melt and DFT then relaxed. One cell's values scatter about the glass's. The melts were cooled under a load, which was chosen to bring six trial glasses near their measured densities. So fast a quench leaves more disorder than a real glass has, and the composition may really crystallise or unmix. VASP then calculated the cells in r²SCAN+rVV10 at one k-point, without spin. A cell counts as relaxed if no force is over 0.15 eV/Å. A learned potential proposes how the ions follow a strain or a field, and directions in which it slides are pinned. That can leave one cell's modulus a fifth too high. The moduli are Voigt's averages, an upper bound. Neighbours are counted within 0.4 Å of the sum of their covalent radii but not across four-membered rings, and their means are over the atoms. The mean bond length averages each kind of bond's median. The formation energy is from the elements' crystals and molecules, whose runs had their own cutoff and k-meshes, with no correction. The electrons' responses are plain r²SCAN's. The spectrum is of independent electrons on a finer mesh, with the empty bands raised by HSE06's shift. Tauc's line is fitted where α is 100,000 to 400,000 per cm. The index is at 1550 nm, from that spectrum alone. The index leaves out the defects' absorption, below the Tauc gap or under 0.25 eV in r²SCAN. A nearly gapless cell's index can be a fifth from the others'.", "check_against_measurements": {"summary": "Against measurements on chalcogenide films and glasses, this method's mean error, and its root-mean-square error in a change, were: density 3% low and 4% (32 cases, and 1 with no value); Young's modulus 14% low and 20% (32 cases); index 7% high and 11% (18 cases); dielectric constant κ 4% high and 24% (8 cases, and 2 with no value); Tauc gap 22% low and 29% (27 cases). Over amorphous materials of all sorts, they were 1% high and 2% for 50 bond lengths, and 1% high and 13% for 53 coordination numbers. Between like materials the Tauc gap did no better than predicting no change. There were too few cases to judge dielectric constant κ. No formation energy or thermal conductivity was compared.", "properties": {"density": {"bar": "met", "least_change_taken_as_resolved": "10%"}, "Young's modulus": {"bar": "missed, with an error in a change of 20%, against a bar of 13% and 44% for predicting no change", "least_change_taken_as_resolved": "22%"}, "refractive index": {"bar": "missed, with an error in a change of 11%, against a bar of 3.5% and 22% for predicting no change", "least_change_taken_as_resolved": "13%"}, "mean bond length": {"bar": "missed, with an error in a change of 2.7% among films, against a bar of 2% and 22% for predicting no change", "least_change_taken_as_resolved": "4%"}, "mean coordination number": {"bar": "missed, with an error in a change of 13% (15% among films), against a bar of 10% and 69% for predicting no change", "least_change_taken_as_resolved": "17%"}}, "failed": {"Tauc gap, between like materials": "an error in a change of 29%, against a bar of 9% and 24% for predicting no change"}}, "atoms_in_the_cell": {"Ge": 20, "Si": 13, "Te": 67}, "density_g_per_cm3": 4.884, "youngs_modulus_gpa": 18.094, "mean_coordination": 2.7, "mean_bond_length_angstrom": 2.618, "formation_energy_ev_per_atom": 0.054, "static_dielectric_constant": 18.524, "refractive_index": 3.761, "tauc_gap_ev": 0.671, "bulk_modulus_gpa": 13.84, "shear_modulus_gpa": 7.056, "electronic_dielectric_constant": 12.496, "hse06_gap_between_levels_at_gamma_ev": 0.646, "failures": [], "structure_from_the_learned_potential": {"cubic_cell_side_angstrom": 15.014, "positions_angstrom": {"Ge": [[4.252, 2.897, 2.408], [5.209, 6.116, 10.362], [10.047, 10.916, 4.669], [9.035, 14.517, 3.304], [5.157, 1.234, 13.742], [9.722, 5.685, 12.907], [1.237, 5.239, 12.339], [11.974, 11.335, 11.783], [7.407, 3.055, 8.939], [7.408, 2.422, 5.066], [12.809, 13.86, 4.55], [1.213, 0.446, 6.432], [8.35, 10.667, 2.86], [9.199, 8.903, 14.351], [2.958, 9.581, 9.11], [8.769, 1.148, 8.215], [3.103, 4.538, 14.729], [13.746, 13.634, 8.642], [5.014, 0.155, 7.718], [13.232, 6.577, 3.313]], "Si": [[11.391, 8.278, 6.152], [14.262, 5.388, 14.94], [1.494, 0.149, 8.937], [6.376, 3.505, 1.558], [12.266, 6.542, 14.688], [1.708, 8.551, 3.418], [9.009, 11.808, 12.955], [1.298, 3.876, 9.51], [3.225, 12.807, 0.137], [9.648, 3.641, 11.684], [10.606, 14.999, 11.769], [4.164, 11.306, 2.887], [13.691, 9.668, 9.006]], "Te": [[3.573, 10.266, 0.615], [3.793, 0.677, 9.928], [0.504, 9.443, 1.349], [10.832, 0.064, 9.278], [14.68, 14.569, 1.281], [2.519, 4.92, 2.415], [0.804, 9.747, 7.637], [10.51, 1.329, 2.182], [7.206, 2.992, 11.534], [12.838, 13.841, 11.952], [0.056, 7.462, 4.993], [12.451, 7.545, 8.333], [3.465, 13.71, 6.265], [8.407, 14.232, 12.736], [10.274, 5.163, 0.405], [14.627, 3.467, 13.397], [2.507, 10.582, 4.672], [3.032, 1.73, 0.407], [6.06, 7.819, 7.018], [7.666, 7.222, 12.694], [5.715, 5.271, 14.954], [11.134, 11.324, 14.31], [10.28, 13.445, 5.502], [5.537, 2.791, 7.021], [14.831, 13.098, 6.06], [0.9, 13.286, 14.213], [9.779, 2.071, 6.012], [9.611, 10.96, 10.666], [14.149, 9.848, 11.491], [8.851, 8.294, 1.972], [11.121, 2.122, 13.013], [14.831, 1.867, 10.013], [13.461, 1.749, 7.063], [12.558, 8.411, 1.462], [12.53, 10.004, 4.653], [3.672, 1.727, 4.545], [4.717, 11.395, 8.402], [11.808, 7.143, 12.307], [0.215, 6.062, 10.05], [14.455, 4.221, 6.383], [12.782, 1.405, 4.054], [13.923, 4.327, 2.19], [12.852, 12.681, 2.247], [10.874, 4.072, 9.523], [3.153, 3.769, 11.261], [2.072, 3.702, 7.119], [7.292, 7.971, 9.603], [4.794, 13.561, 13.358], [0.967, 12.944, 9.968], [7.284, 14.023, 8.138], [4.36, 7.586, 12.423], [6.298, 10.479, 10.486], [6.591, 0.234, 4.018], [9.158, 9.403, 6.615], [7.482, 4.557, 3.564], [3.672, 13.731, 2.431], [3.868, 7.279, 3.047], [11.212, 6.061, 4.886], [7.159, 10.666, 14.152], [1.116, 7.051, 14.252], [8.422, 12.793, 1.407], [3.649, 7.116, 8.277], [2.472, 9.516, 11.667], [7.441, 1.591, 0.342], [12.175, 11.508, 8.342], [6.135, 10.557, 4.266], [8.697, 5.228, 8.234]]}}, "structure_relaxed_by_dft": {"cubic_cell_side_angstrom": 15.219, "positions_angstrom": {"Ge": [[4.336, 2.759, 2.487], [5.268, 6.236, 10.771], [10.125, 11.106, 4.742], [9.198, 14.855, 3.283], [5.258, 1.205, 13.82], [9.85, 5.697, 13.067], [1.259, 5.501, 12.627], [12.209, 11.714, 12.135], [7.459, 3.13, 8.894], [7.414, 2.408, 5.034], [13.095, 14.099, 4.509], [1.203, 0.765, 6.624], [8.594, 10.816, 2.796], [9.488, 9.169, 14.051], [2.911, 9.709, 9.406], [8.884, 1.226, 8.247], [3.022, 4.381, 14.939], [13.948, 13.928, 8.612], [5.06, 0.083, 7.901], [13.159, 6.875, 3.53]], "Si": [[11.411, 8.497, 6.365], [14.448, 5.697, 0.082], [1.512, 0.353, 9.122], [6.397, 3.483, 1.489], [12.376, 6.689, 14.935], [1.474, 8.486, 3.58], [9.172, 12.12, 13.126], [1.309, 3.962, 9.792], [3.499, 12.749, 0.101], [9.737, 3.714, 11.717], [10.771, 0.052, 11.728], [4.341, 11.064, 2.795], [13.842, 9.879, 9.166]], "Te": [[3.879, 10.221, 0.477], [3.849, 0.815, 10.08], [0.222, 9.318, 1.559], [11.033, 0.192, 9.233], [15.151, 14.61, 1.288], [2.41, 4.615, 2.455], [0.811, 9.91, 7.842], [11.066, 0.73, 1.766], [7.313, 2.949, 11.507], [13.068, 14.2, 11.975], [14.984, 7.741, 5.302], [12.59, 7.744, 8.481], [3.581, 13.868, 6.401], [8.557, 14.533, 12.737], [10.54, 5.081, 0.325], [14.866, 3.723, 13.829], [2.771, 10.359, 4.7], [3.18, 1.638, 0.38], [6.012, 7.934, 7.365], [7.809, 7.261, 13.001], [5.589, 5.268, 15.171], [11.262, 11.87, 14.597], [10.468, 13.653, 5.379], [5.516, 2.69, 7.03], [15.158, 13.551, 6.071], [1.133, 13.276, 14.464], [9.803, 2.122, 5.958], [9.972, 11.221, 10.885], [14.228, 10.058, 11.7], [9.333, 8.522, 1.646], [11.322, 2.213, 12.929], [15.206, 1.941, 10.476], [13.798, 1.68, 6.894], [12.366, 8.654, 1.542], [12.579, 10.172, 4.815], [3.774, 1.327, 4.545], [4.749, 11.435, 8.64], [11.951, 7.182, 12.502], [0.142, 6.122, 10.281], [14.567, 4.317, 6.566], [12.899, 1.396, 3.823], [13.958, 4.695, 2.364], [13.549, 12.606, 2.418], [10.922, 4.26, 9.563], [3.216, 4.054, 11.514], [1.969, 3.906, 7.313], [7.383, 8.149, 9.839], [5.012, 13.67, 13.545], [0.95, 13.25, 9.958], [7.41, 14.3, 8.28], [4.418, 7.862, 12.724], [6.388, 10.711, 10.734], [6.588, 0.224, 3.928], [9.188, 9.679, 6.748], [7.639, 4.49, 3.462], [3.863, 13.519, 2.484], [3.513, 7.023, 3.325], [11.145, 6.288, 5.099], [7.308, 10.798, 14.138], [1.148, 7.304, 14.672], [8.369, 13.023, 1.494], [3.658, 7.2, 8.683], [2.308, 9.517, 11.927], [7.475, 1.604, 0.224], [12.402, 11.736, 8.425], [6.355, 10.116, 4.013], [8.701, 5.387, 8.338]]}}, "run_times": ["melt and quench on a learned NEP in LAMMPS, and an anneal on PET-MAD-S 1.6, 6 runs (100 atoms): 839 to 873 s each on 4 vCPUs (AMD EPYC).", "r²SCAN+rVV10 relaxation in VASP, 6 runs (100 atoms): 445 to 3,018 s each on 16 vCPUs (AMD EPYC, Intel Xeon).", "r²SCAN response to a field in VASP, 4 runs (100 atoms): 1,345 to 2,995 s each on 16 vCPUs (AMD EPYC, Intel Xeon).", "r²SCAN+rVV10 force constants in VASP, 4 runs (100 atoms): 642 to 947 s each on 16 vCPUs (AMD EPYC, Intel Xeon).", "r²SCAN+rVV10 elastic constants in VASP, 6 runs (100 atoms): 1,178 to 1,995 s each on 16 vCPUs (AMD EPYC, Intel Xeon).", "HSE06 levels in VASP, 4 runs (100 atoms): 143 to 317 s each on 16 vCPUs (AMD EPYC, Intel Xeon).", "r²SCAN optical spectrum in VASP, 4 runs (100 atoms): 488 to 736 s each on 16 vCPUs (AMD EPYC, Intel Xeon)."]}